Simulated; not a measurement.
{"formula": "LiPaPN", "space_group": "P4/nmm", "property": "Bader charges", "method": {"name": "r²SCAN, with Bader's analysis of the density", "program": "our DFT code", "known_error": "In our tests on over 100 crystals, our DFT code's and VASP's mean charges of an element differed by 0.01 e in the median, and by about 0.3 e at most, in perchlorates, where our DFT code's match a calculation with all the electrons."}, "notes": ["A Bader charge is not an oxidation state: in a salt it's usually smaller, and in an alloy it also counts how the atoms share the space.", "Our own script averages the atoms' charges, and gives any maximum of the density on a bond between two like atoms of a non-metal or metalloid to those atoms.", "The values leave out spin–orbit coupling.", "The remaining notes are on the crystal's structure and ground state.", "Few compounds of Pa have been made, so a missing competing phase is likelier than usual.", "The ground state's two gaps alone don't show whether spin–orbit coupling has inverted the bands."], "caution": "The crystal's structure or ground state is in some doubt; see the notes after the results.", "structure": {"origin_choice": 2, "cell": {"a": 3.821, "c": 8.618}, "sites": [["Li", "2a", 0.75, 0.25, 0], ["Pa", "2c", 0.25, 0.25, 0.3572], ["P", "2c", 0.25, 0.25, 0.811], ["N", "2b", 0.75, 0.25, 0.5]], "relaxed_in": "r²SCAN", "starting_structure": "a calculated one from the Alexandria database"}, "values": {"mean_charges_e": {"Li": 0.85, "Pa": 2.41, "P": -1.76, "N": -1.5}, "mean_basin_volumes_Å3": {"Li": 3.4, "Pa": 17.7, "P": 30.9, "N": 11.0}}, "ground_state": {"method": "r²SCAN", "program": "our DFT code", "energy_above_hull_meV_per_atom": 0, "magnetic_order": "none"}, "notes_on_the_results": {"notes": ["The remaining notes are on the crystal's structure and ground state.", "In r²SCAN, a gap as narrow as this crystal's is often half the real one, or less."]}, "run_times": {"this_property": ["Our DFT code, r²SCAN single point with Bader charges (8 atoms, 294 k-points): 17 s on 4 vCPUs (AMD EPYC)."]}}